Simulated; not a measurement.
{"formula": "InGaSe3", "space_group": "Cmc2_1", "property": "one free layer's structure and bands, and the energy to peel it off the crystal", "method": {"name": "r²SCAN+rVV10, with HSE06 for the gap that is marked so", "program": "dft", "known_error": "In our tests its exfoliation energies lay within the wide scatter of measurements for three crystals and 35% under the one measurement for a fourth, the gaps of 11 monolayers were on average a fifth narrower than tunnelling spectra give on a substrate (which itself narrows them), and the ionisation energies of three dichalcogenides were within 0.15 eV of the usual values on a substrate, so that with the narrow gaps their affinities came out 0.4 to 0.6 eV too large, while wide-gap BN's ionisation energy was 1.5 eV too small. Those tests were all without HSE06."}, "notes": ["X lies along the layer's a, and Y along its b.", "The layer's values leave out spin–orbit coupling.", "The shortest contact between the crystal's layers is Se–Se.", "The layer was relaxed with about 14 Å of vacuum between its images, keeping its symmetry, and wasn't tested for distortions or unstable vibrations. Its cell is converged to about 0.3% by its stress, with any steps made between relaxations in fixed cells.", "The space group and the ground state are the bulk crystal's, as are the sizes of the errors in the later notes, though their warnings about the method hold for the layer too.", "The remaining notes are on the crystal's structure and ground state.", "The gap in r²SCAN+rVV10 is typically 20 to 30% too narrow, by our tests."], "caution": "Some of these results are doubtful; see the notes after them.", "structure": {"free_layer": {"layer_group_in_its_standard_setting": "pm2_1n", "cell": {"a": 3.915, "b": 6.461, "gamma": 90.0}, "columns": ["element", "x", "y", "height_Å"], "atoms": [["In", 0.5, 0.5292, -1.718], ["In", 0.0, 0.0292, 1.718], ["Ga", 0.0, 0.9712, -2.67], ["Ga", 0.5, 0.4712, 2.67], ["Se", 0.5, 0.8218, -3.767], ["Se", 0.0, 0.3334, -3.031], ["Se", 0.0, 0.7824, -0.55], ["Se", 0.5, 0.2824, 0.55], ["Se", 0.5, 0.8334, 3.031], ["Se", 0.0, 0.3218, 3.767]], "relaxed_in": "r²SCAN+rVV10"}, "bulk_crystal": {"cell": {"a": 3.929, "b": 20.22, "c": 6.448}, "sites": [["In", "4a", 0, 0.1655, 0], ["Ga", "4a", 0, 0.383, 0.0586], ["Se", "4a", 0, 0.0632, 0.7089], ["Se", "4a", 0, 0.2778, 0.2459], ["Se", "4a", 0, 0.3994, 0.6951]], "relaxed_in": "r²SCAN+rVV10", "starting_structure": "a calculated one from the Alexandria database"}}, "values": {"exfoliation_energy_meV_per_Å2": 16.4, "exfoliation_energy_meV_per_atom": 41, "layer_band_gap_eV": 1.8, "layer_gap_is_direct": null, "layer_least_direct_gap_eV": 1.83, "layer_least_direct_gap_at": "Γ", "layer_band_gap_hse06_eV": 2.18, "layer_ionisation_energy_eV": 6.44, "layer_electron_affinity_eV": 4.64, "layer_magnetic_order": "none", "layer_thickness_between_outermost_nuclei_Å": 7.53, "layer_strain_when_freed_percent": {"least": -0.3, "greatest": 0.2}, "layer_spacing_in_the_crystal_Å": 10.11, "shortest_contact_between_layers_Å": 3.85}, "ground_state": {"method": "r²SCAN+rVV10", "program": "dft", "energy_above_hull_meV_per_atom": 0, "magnetic_order": "none"}, "notes_on_the_results": {"notes": ["The layer's gap comes out indirect, with its valence top at a point 0.4 of the way from Γ to Y and its conduction bottom at Γ, but by under 0.1 eV, too little for the method to settle.", "In HSE06, by the DFT code, at the same positions and without spin–orbit coupling, the layer's gap is 2.18 eV, direct or nearly so. The crystal's gap in HSE06 is 1.77 eV."]}, "run_times": {"this_property": ["r²SCAN+rVV10 single point, 8 runs (10 atoms): from 12 s (24 k-points, cell with vacuum) to 20 s (72 k-points) on 4 vCPUs (AMD EPYC), summing to 2.0 min.", "r²SCAN+rVV10 relaxation in a fixed cell, 4 runs (10 atoms, 24 k-points, cell with vacuum): from 10 s (5 steps) to 17 s (4 steps) on 16 vCPUs (AMD EPYC), summing to 52 s.", "r²SCAN+rVV10 single point with band energies (10 atoms, 24 k-points, bands at 53 k-points, cell with vacuum): 16 s on 16 vCPUs (AMD EPYC).", "r²SCAN+rVV10 single point with band energies (10 atoms, 24 k-points, bands at 16 k-points, cell with vacuum): 23 s on 4 vCPUs (AMD EPYC).", "HSE06 single point with band energies, 2 runs (10 atoms, bands at 4 k-points): 24 s (18 k-points) and 38 s (100 k-points) on 16 vCPUs (AMD EPYC).", "Together these used 44 vCPU-minutes."]}}